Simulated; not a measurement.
{"formula": "Ti3W(PO4)6", "space_group": "R3", "property": "point defect", "of": {"defect": "interstitial H"}, "method": {"name": "r²SCAN supercell at one k-point, searched from several starting structures in PBEsol, corrected for its size, and set against HSE06's band edges", "program": "VASP 6.6.1, with our DFT code for the band edges and the permittivity, and pydefect 0.10.1 for the correction"}, "notes": ["Charges from +1 to −3 were calculated, in a supercell of 102 atoms whose images lie 8.8 Å apart. There, at one mean-value k-point, away from Γ, VASP relaxed 16 defect structures with PBEsol, and then, with r²SCAN, the best at each charge that the defect held. A relaxation stops, often at its first step in the second functional, once it is predicted to gain under 4 meV more in the first or 8 meV in the second, and that gain is counted. One that runs out of steps may have up to 50 meV left. The size correction (after Kumagai and Oba) uses a static permittivity of 12.8 to 13.5 by axis.", "The band edges are HSE06's, by our DFT code, 3.9 eV apart. Aligned by the mean electrostatic potential, HSE06's valence-band top lies 0.79 eV below r²SCAN's, and its conduction-band bottom 0.35 eV above r²SCAN's, whose gap is 2.79 eV with the supercell's settings. These values leave out spin–orbit coupling, which narrows the ground state's gap by 0.09 eV. Unless it is said below, a deep level stays put while those edges move, so its depth changes by that edge's shift.", "Only its likeliest places were calculated, so a lower one may have been missed. Only the nearest neighbours are listed, so longer bonds may be left out.", "The remaining notes are on the crystal's structure and ground state.", "The gap in r²SCAN is typically 20 to 30% too narrow, by our tests."], "caution": "Some of these results are doubtful; see the notes after them.", "values": {"stable_charges": null, "transition_levels": null, "formation_energy_with_fermi_level_at_valence_band_top_eV": null, "formation_energy_with_fermi_level_in_mid_gap_eV": null}, "structure": {"cell": {"a": 8.517, "c": 21.923}, "sites": [["Ti", "3a", 0, 0, 0], ["Ti", "3a", 0, 0, 0.2187], ["Ti", "3a", 0, 0, 0.5019], ["W", "3a", 0, 0, 0.7184], ["P", "9b", 0.0005, 0.7229, 0.1106], ["P", "9b", 0.0009, 0.2849, 0.6078], ["O", "9b", 0.0159, 0.8235, 0.0522], ["O", "9b", 0.0147, 0.8263, 0.7671], ["O", "9b", 0.0477, 0.2029, 0.5546], ["O", "9b", 0.0569, 0.2095, 0.267], ["O", "9b", 0.1528, 0.4776, 0.6178], ["O", "9b", 0.1607, 0.478, 0.3336], ["O", "9b", 0.1711, 0.7119, 0.1207], ["O", "9b", 0.1809, 0.7215, 0.8319]], "relaxed_in": "r²SCAN", "starting_structure": "a calculated one from the Materials Project"}, "ground_state": {"method": "r²SCAN", "program": "our DFT code", "energy_above_hull_meV_per_atom": 2, "magnetic_order": "none"}, "notes_on_the_results": {"notes": ["The defect's levels aren't settled, since at a charge of −2 a run didn't finish or didn't settle.", "The study goes on without counting those runs of the defect, so none of the numbers below is settled. That leaves no calculated state at a charge of −2, though one there may be stable. It may lie far lower, so any formation energy below may be far too high, and any charge beyond those that were calculated is a guess. As the Fermi level rises through the gap, the defect's charge goes from +1 to 0. (+1/0) lies 2.87 eV above the valence-band top and 1.06 eV below the conduction-band bottom: its electron traps itself on a single W (one with 6 O neighbours). That comes from the closed shell's own orbital, counted from the band edge, which avoids the self-interaction that spreads such a carrier. This level moves with that edge, so HSE06's shift is no part of its depth. A missing state could only deepen the donor level.", "At a charge of +1, it has 1 O at 0.99 Å. At a charge of 0 the defect has the trapped electron. 72% of its orbital is on one W. The W's 6 bonds to O, of 1.88 to 1.92 Å, lengthen by between 0.00 and 0.06 Å.", "Formation energy, not settled: −0.34 eV with the Fermi level in mid-gap (−2.30 eV at the valence-band top and 0.57 eV at the conduction-band bottom), under the conditions of growth that favour the defect most, with a chemical potential, counted from the element at 0 K, of −0.75 eV for H, in equilibrium with solid WO₃ from the Materials Project, solid TiP₂O₇ (structure by analogy), solid W₇O₁₇(PO₄)₂ from the Materials Project and solid Ti₂O(PO₄)₂·H₂O from the Materials Project. Steam and other gaseous compounds are counted only as solids at 0 K, so in a crystal that hydrogen reduces easily the true energy is higher. Where the energy is below zero, the defect would form until it had moved the Fermi level. These energies put the crystal 2 meV per atom above its competing phases of other formulas, which is within the functional's error, so it is taken as level with them, which narrows the chemical potentials' range or fixes them. From H₂ gas at 1000 K and 1 bar, whatever else that would form, H⁺ costs −2.34 eV with the Fermi level at the valence-band top.", "At a charge of 0 the defect can capture a hole from the valence-band top, which frees 2.87 eV. Its luminescence isn't settled, since its levels aren't, so these numbers are only for information. The atoms then move, by 1.3 amu^½ Å in mass-weighted distance, and give 0.81 eV to phonons, so the emission peaks at 2.06 eV. Of that relaxation, 0.31 eV is the correction for the cell's size, mostly for the ions' polarisation beyond it. The motion and its forces are only those within the cell. By the forces that set off that motion, the phonons' mean energy is 116 meV, and so the Huang–Rhys factor is 7.0. That makes the band 0.72 eV wide at half its height in the cold, and 0.73 eV at 300 K. The two states' parabolas cross 1.3 eV up, which is the classical barrier to capture without light. Any error in HSE06's gap passes into these energies."], "on_the_method": {"known_error": "This sort of defect wasn't checked systematically, but donors' levels deeper than 0.1 eV were 0.4 eV from measured ones on average, and anion vacancies' 0.6 eV; formation energies were 0.5 eV off for Schottky and Frenkel pairs, nearly all in halides, and a like calculation of neutral oxygen vacancies was 0.8 eV off."}}, "run_times": {"this_property": ["Our DFT code, r²SCAN single point (34 atoms, 3×3×3 k-mesh): 19 s on 4 vCPUs (AMD EPYC).", "Our DFT code, HSE06 single point with band energies (34 atoms, 3×3×3 k-mesh, bands at 3 k-points): 3.2 min on 16 vCPUs (AMD EPYC).", "Our DFT code, r²SCAN single point with band energies (34 atoms, 50 k-points, bands at 4 k-points): 11 s on 16 vCPUs (AMD EPYC).", "Our DFT code, r²SCAN DFPT Γ-point phonons, permittivity and Born charges with their ground state (34 atoms, 50 k-points, further k-points of its own for the field's response): 2.6 min on 16 vCPUs (AMD EPYC).", "pydefect, finite-size charge corrections, 21 runs: 1 to 3 s each on 4 vCPUs, summing to 46 s.", "Its runs, timed or not, include those on the perfect crystal, and any on an element, but not those behind its hull of competing phases."]}}